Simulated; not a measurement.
{"formula": "P", "space_group": "P-3m1", "property": "spin–orbit splittings at the band edges", "method": {"name": "r²SCAN with spin–orbit coupling", "program": "dft", "known_error": "In our tests on 11 semiconductors with no atom heavier than tellurium, r²SCAN's split-off energies were typically 5% under the measured ones (in Carrier and Wei, arXiv:cond-mat/0403409), while its gaps are usually too narrow, and its spin splittings have had only one test against measurement (Sakano et al., arXiv:1205.3005)."}, "notes": ["The bands, and so the gap, were made self-consistent with spin–orbit coupling, with no atom moved.", "The crystal has an inversion, which with time reversal keeps every level twofold, so no band's spins are split.", "Coordinates of k are in the reciprocal axes of the conventional cell."], "caution": "The crystal's structure or ground state is in some doubt; see the notes after the results.", "structure": {"cell": {"a": 3.27, "c": 4.658}, "sites": [["P", "2d", "1/3", "2/3", 0.1317]], "relaxed_in": "r²SCAN+rVV10", "starting_structure": "a calculated one from the Alexandria database"}, "values": {"r²SCAN_gap_without_the_coupling_eV": 0.35, "r²SCAN_gap_with_the_coupling_eV": 0.35, "valence_top_at": "A", "conduction_bottom_at": "near k = (0, 0.37, 0.1)", "valence_spin_splitting_meV": 0, "valence_spin_splitting_coefficient_α_eV_Å": 0, "conduction_spin_splitting_meV": 0, "conduction_spin_splitting_coefficient_α_eV_Å": 0}, "measured": ["Measured on P (black phosphorus (orthorhombic layered), Cmce): band gap 0.29 eV (2 K, photoluminescence).", "Measured on P (A17, Cmce): band gap 0.3 eV.", "Measured on P (black phosphorus, Cmce): band gap 0.3 eV (bulk)."], "ground_state": {"method": "r²SCAN+rVV10", "program": "dft", "energy_above_hull_meV_per_atom": 53, "magnetic_order": "none"}, "notes_on_the_results": {"notes": ["Without the coupling, neither edge is a threefold level that lies clear of the other bands, so no split-off energy is given.", "The remaining notes are on the crystal's structure and ground state.", "The crystal's relaxation began in space group C2/m with 2 atoms in the primitive cell, and ended within 0.03 Å of the higher symmetry of space group P-3m1.", "The crystal lies 53 meV per atom above another structure of this formula, in space group P2/c.", "In r²SCAN+rVV10, a gap as narrow as this crystal's is often half the real one, or less."]}, "run_times": {"this_property": ["r²SCAN single point, 2 runs (2 atoms): 4 s (196 k-points) and 7 s (972 k-points) on 4 vCPUs (AMD EPYC).", "r²SCAN single point with band energies, 3 runs (2 atoms, 480 k-points): from 5 s (bands at 76 k-points) to 10 s (bands at 692 k-points) on 4 vCPUs (AMD EPYC), summing to 21 s.", "r²SCAN+SOC single point with band energies (2 atoms, 320 k-points, with a search for the band edges over many further k-points): 11 s on 4 vCPUs (AMD EPYC).", "Together these used 2.9 vCPU-minutes."]}}